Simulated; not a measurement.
{"formula": "BaCuAsS4", "space_group": "I-4", "property": "effective masses", "method": {"name": "r²SCAN+rVV10 without spin–orbit coupling or phonons, as the bare bands' conductivity masses, averaged over each edge's carriers at 300 K", "program": "The DFT code and BoltzTraP2 26.3.1", "known_error": "In our tests against HSE06 with spin–orbit coupling, r²SCAN's mean masses were 8% off for the electrons of 12 semiconductors and 13% off for the holes of nine, which were mostly too light."}, "notes": ["A carrier's mass is the harmonic mean over directions.", "The distance to the next band is the least at one k-point, among the states within 0.1 eV of the edge.", "A density-of-states mass gives the effective density of states at 300 K, and can lie under the conductivity mass where a band isn't parabolic.", "The remaining notes are on the crystal's structure and ground state.", "r²SCAN+rVV10 puts Cu's and Ag's filled d levels too high, so such a compound's gap is typically 0.6 to 1.1 eV too narrow, and can close."], "structure": {"cell": {"a": 6.86, "c": 7.837}, "sites": [["Ba", "2a", 0, 0, 0], ["Cu", "2b", 0, 0, 0.5], ["As", "2c", 0, 0.5, 0.25], ["S", "8g", 0.1514, 0.2479, 0.3664]], "relaxed_in": "r²SCAN+rVV10", "starting_structure": "a calculated one from the Alexandria database"}, "values": {"electron_mass_mₑ": 1.5, "electron_masses_by_direction_mₑ": {"in the ab plane": 1.3, "along c": 2.3}, "electron_density_of_states_mass_mₑ": 1.4, "effective_density_of_conduction_states_at_300_K_per_cm3": 4.1e+19, "conduction_bottom_at": "Γ", "distance_to_the_next_conduction_band_eV": 1.14, "hole_mass_mₑ": 1.7, "hole_masses_by_direction_mₑ": {"in the ab plane": 2.1, "along c": 1.2}, "hole_density_of_states_mass_mₑ": 1.5, "effective_density_of_valence_states_at_300_K_per_cm3": 4.5e+19, "valence_top_at": "Γ", "distance_to_the_next_valence_band_eV": 0.49}, "ground_state": {"method": "r²SCAN+rVV10", "program": "dft", "energy_above_hull_meV_per_atom": 115, "magnetic_order": "none"}, "run_times": {"this_property": ["r²SCAN+rVV10 single point with band energies (7 atoms, 4×4×4 k-mesh, bands at 46 k-points): 13 s on 4 vCPUs (AMD EPYC).", "r²SCAN+rVV10 single point with band energies, 4 runs (7 atoms, 4×4×4 k-mesh): from 7 s (bands at 162 k-points) to 16 s (bands at 320 k-points) on 16 vCPUs (AMD EPYC), summing to 46 s.", "BoltzTraP2, band interpolation and Boltzmann transport (7 atoms, 2 bands, 459 irreducible k-points): 4 s on 4 vCPUs (AMD EPYC).", "Together these used 13 vCPU-minutes."]}}